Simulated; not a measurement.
{"material": "amorphous SiO₂/largely crystalline HfO₂ with an oxide layer of 75% Sc and 25% P", "family": "dipole layers between amorphous silica and largely crystalline hafnia", "design": {"dopant": "P", "codopant": "Sc", "share": 75}, "added_cations_1e14_per_cm2": {"P": 1.81, "Sc": 5.44}, "method": "Learned potentials made this structure. NEP89 quenched the two films, and PET-MAD relaxed them, and then, with every mass set to 25 u, melted the middle of the stack at 5000 K, held it at 3200 K for 4.5 ps, cooled it to 1400 K in 9 ps and then to 100 K, and relaxed it. r²SCAN at 500 eV (PAW, Γ point, dipole correction) then relaxed it for up to 12 steps, towards 0.12 eV/Å. Atoms tagged 0 stayed where the potentials put them, and those tagged 2 moved as one body. The undoped stacks' and crystalline oxides' values were calculated beforehand in the DFT code, with the same PAW files. A threshold shift is the vacuum step of a blank, which is the same stack with a layer of HfO₂, less this stack's. In trials with P alone, no chain of bonds joined the silica to the hafnia in 3 of 16 cells. The shift of such a cell is that of two separate faces with the oxide between them, and not of a bonded gate stack.", "check_against_measurements": "This method missed its check: for six elements, differences between mean shifts were 0.32 V off, where 0.25 was allowed and predicting no change gives 0.44. That supports a large change's direction, and not its size. The other quantities are unchecked. No measured shift was compared for P. Measured with Sc alone, in other stacks: −0.05 V for a whole film of its oxide, with fixed charge taken out (Adachi et al., ECS Transactions 11(4), 157, 2007).", "limits": "There is no silicon channel, gate metal or fixed charge, and the layer was put at the interface by hand. The potentials have no explicit long-range electrostatics. PET-MAD's energies favour large dipoles more than r²SCAN's do, so it probably exaggerates differences between layers. The slab's free faces can set its gap. The melt's height is fixed by an assumed volume for each oxide, which the added thickness mostly repeats.", "note": "This is one small glass. Its step scatters from glass to glass by 0.6 to 1.2 V, depending on the layer, so only the mean of many is a prediction. A state's shares are as the DFT code divides it among the atoms, and another division would give other shares.", "zero_of_the_shifts": "The blank only adds HfO₂ to HfO₂, which should shift nothing, yet its vacuum step lies 0.26 ± 0.05 V from that of the stack with no layer, for an unknown cause. So the zero of these shifts is unsure by about that much, and those from the blank were mostly more negative than the measured ones. This layer's mean shift is negative from the blank and positive from the stack with no layer, so the calculation doesn't show which way it moves a threshold.", "threshold_shift_of_all_cells_V": {"mean": -0.219, "standard_error": 0.077, "cells": 128, "mean_from_the_stack_with_no_layer": 0.046}, "r2SCAN": {"vacuum_step_hafnia_less_silica_eV": -2.359, "slab_gap_eV": 3.854, "highest_filled_state_shares": {"O": 0.95, "Si": 0.03, "Hf": 0.0, "Sc": 0.01, "P": 0.0}, "lowest_empty_state_shares": {"O": 0.39, "Si": 0.0, "Hf": 0.61, "Sc": 0.0, "P": 0.0}, "threshold_shift_V": 1.443, "largest_force_left_eV_per_angstrom": 0.104, "dopants": {"P": {"effective_coordination_number": 3.97, "oxygen_bond_angstrom": 1.535, "share_of_its_oxygens_on_Si": 0.25, "share_of_its_oxygens_on_Hf": 0.5}, "Sc": {"effective_coordination_number": 4.26, "oxygen_bond_angstrom": 2.035, "share_of_its_oxygens_on_Si": 0.63, "share_of_its_oxygens_on_Hf": 0.26}}, "Si_O_Si_bridges": 41, "oxygens_on_one_Si": 14, "O_O_bonds": 0}, "structure_from_the_learned_potentials": {"cell_angstrom": [10.5, 10.5, 30.0], "elements": "O O O O O O O O O O Si O O Si O Si O Si Si Si O O Si O Si Si O O O O O O O O O Si Si Si Si O O O O Si Si Si Si O O O O O O Si O Si Si Si O Si Si O O O Si O O O O O O O O O Hf O O Hf O O O O Hf Hf O Hf Hf O O O O O O O Hf Hf Hf O O O Hf O O O O Hf O O O O O Hf Hf O O O O Hf O O O Hf Hf O O Hf Hf O O O Hf O Hf O O Hf Hf O Hf O Hf O O O O O O O O Sc Sc O O Sc O O Sc Sc O Sc O P P O O O", "tags": "1111110101100110011011001100011111101000000011001010110101000101010000002122121222221111211211111221122111122212122222112121221122222111112122111111111111111111111111", "positions_angstrom": [[1.718, 6.894, 12.387], [4.013, 6.186, 13.591], [9.86, 10.025, 11.457], [1.414, 0.488, 10.199], [9.936, 5.678, 11.568], [10.483, 5.591, 14.06], [4.453, 9.65, 7.216], [10.263, 4.355, 16.372], [8.537, 1.467, 6.768], [8.127, 7.233, 10.72], [3.006, 5.89, 12.336], [7.376, 3.233, 5.455], [0.946, 4.693, 7.456], [3.91, 1.957, 15.418], [5.694, 0.304, 11.105], [6.876, 3.673, 9.378], [5.668, 2.308, 6.98], [2.07, 3.037, 13.244], [1.263, 2.033, 10.719], [7.638, 4.477, 6.496], [7.628, 4.643, 10.457], [6.999, 2.123, 9.825], [7.037, 1.801, 6.24], [3.736, 7.984, 9.275], [9.464, 4.84, 15.068], [10.474, 10.286, 9.976], [4.227, 7.091, 6.868], [0.634, 2.072, 7.048], [2.06, 8.692, 7.35], [7.387, 9.139, 12.561], [2.254, 4.5, 12.576], [3.908, 6.017, 10.973], [4.091, 0.532, 14.642], [10.342, 2.314, 11.478], [7.248, 1.366, 13.719], [10.15, 5.696, 7.48], [7.039, 7.823, 11.749], [1.544, 3.213, 7.786], [5.978, 0.838, 9.627], [6.539, 0.26, 5.863], [0.088, 8.867, 9.182], [5.784, 6.479, 8.845], [7.687, 3.846, 7.994], [4.573, 2.698, 8.105], [5.298, 7.151, 13.782], [4.779, 7.038, 10.022], [0.469, 8.68, 7.6], [9.09, 5.178, 6.355], [5.665, 8.024, 10.912], [5.279, 3.87, 9.02], [3.169, 2.995, 14.419], [10.352, 9.984, 6.824], [2.363, 2.119, 11.938], [10.366, 9.562, 12.97], [9.738, 0.863, 8.955], [0.153, 6.538, 12.752], [5.798, 6.813, 7.238], [8.802, 5.796, 10.411], [4.536, 1.378, 9.061], [9.944, 0.983, 7.354], [3.575, 8.362, 7.686], [6.543, 6.695, 12.849], [6.461, 5.6, 6.409], [0.717, 2.663, 14.109], [6.073, 9.755, 7.079], [5.27, 2.701, 15.791], [9.519, 5.755, 8.973], [6.605, 8.215, 6.927], [3.15, 3.108, 7.445], [6.627, 10.364, 8.495], [1.504, 2.949, 9.373], [10.481, 7.232, 7.083], [4.787, 1.365, 22.728], [0.138, 7.271, 17.36], [1.285, 8.086, 24.118], [1.282, 9.34, 22.534], [5.954, 6.992, 15.288], [6.534, 5.502, 23.017], [7.154, 0.92, 16.876], [1.287, 6.614, 22.73], [6.533, 4.127, 24.488], [8.281, 9.342, 22.535], [10.035, 5.503, 23.018], [4.787, 2.834, 24.119], [7.991, 8.502, 15.682], [1.268, 3.953, 20.378], [10.132, 1.331, 19.014], [9.943, 5.234, 20.893], [8.284, 6.617, 22.727], [8.287, 5.002, 18.896], [2.97, 2.726, 20.38], [1.288, 4.089, 22.538], [7.956, 7.435, 19.833], [6.618, 10.22, 20.556], [3.18, 6.516, 19.254], [1.417, 9.268, 20.371], [6.433, 1.244, 18.898], [3.037, 1.687, 24.545], [3.034, 4.128, 24.496], [1.175, 2.761, 18.52], [8.265, 3.678, 20.446], [10.03, 1.688, 24.545], [3.037, 6.938, 24.545], [8.263, 5.981, 15.329], [8.256, 2.198, 18.969], [6.51, 6.213, 19.108], [1.245, 5.582, 19.183], [6.534, 9.378, 24.493], [8.285, 1.37, 22.719], [4.785, 6.617, 22.726], [3.073, 0.066, 20.871], [10.032, 0.252, 23.018], [4.778, 3.767, 20.4], [6.534, 6.936, 24.544], [10.035, 6.938, 24.544], [4.791, 9.341, 22.533], [4.782, 4.09, 22.536], [3.034, 0.252, 23.018], [1.472, 9.716, 13.185], [10.12, 2.728, 20.572], [1.284, 1.365, 22.734], [4.643, 9.284, 20.406], [4.786, 8.086, 24.117], [3.001, 7.987, 20.727], [3.035, 9.379, 24.486], [8.285, 2.836, 24.114], [3.049, 1.431, 18.796], [6.468, 2.581, 20.624], [8.285, 4.094, 22.532], [6.539, 1.685, 24.542], [8.284, 8.087, 24.119], [10.033, 4.13, 24.489], [6.537, 0.25, 23.017], [3.095, 5.206, 20.89], [10.087, 0.04, 20.849], [9.843, 6.374, 19.159], [8.53, 9.231, 20.368], [6.503, 5.158, 20.874], [1.285, 2.838, 24.122], [4.888, 2.49, 18.7], [3.036, 5.5, 23.022], [10.03, 9.379, 24.49], [10.312, 8.026, 20.244], [7.171, 6.86, 17.341], [4.631, 0.004, 18.789], [5.078, 7.651, 19.322], [4.737, 5.153, 18.884], [2.635, 6.47, 17.146], [4.728, 8.671, 13.653], [8.74, 10.284, 16.478], [9.402, 1.955, 13.186], [2.869, 1.781, 16.711], [2.07, 8.285, 18.521], [6.001, 10.442, 12.951], [9.98, 7.971, 13.088], [8.821, 10.071, 18.559], [0.861, 2.714, 16.362], [7.087, 2.347, 15.362], [9.658, 0.081, 14.044], [2.916, 9.406, 14.382], [1.382, 0.209, 18.936], [1.633, 7.637, 17.143], [7.394, 7.13, 15.877], [8.63, 3.539, 14.496], [10.082, 1.284, 16.877], [1.852, 8.575, 15.96]]}, "structure_after_r2SCAN": {"cell_angstrom": [10.5, 10.5, 30.0], "elements": "O O O O O O O O O O Si O O Si O Si O Si Si Si O O Si O Si Si O O O O O O O O O Si Si Si Si O O O O Si Si Si Si O O O O O O Si O Si Si Si O Si Si O O O Si O O O O O O O O O Hf O O Hf O O O O Hf Hf O Hf Hf O O O O O O O Hf Hf Hf O O O Hf O O O O Hf O O O O O Hf Hf O O O O Hf O O O Hf Hf O O Hf Hf O O O Hf O Hf O O Hf Hf O Hf O Hf O O O O O O O O Sc Sc O O Sc O O Sc Sc O Sc O P P O O O", "tags": "1111110101100110011011001100011111101000000011001010110101000101010000002122121222221111211211111221122111122212122222112121221122222111112122111111111111111111111111", "positions_angstrom": [[1.905, 6.826, 12.244], [4.18, 6.1, 13.562], [9.967, 10.086, 11.465], [1.491, 0.436, 10.09], [10.004, 5.622, 11.528], [10.864, 5.499, 13.931], [4.453, 9.65, 7.216], [10.619, 4.247, 16.209], [8.537, 1.467, 6.768], [8.203, 7.224, 10.648], [3.19, 5.827, 12.282], [7.376, 3.233, 5.455], [0.946, 4.693, 7.456], [4.287, 1.911, 15.121], [5.733, 0.274, 11.094], [6.876, 3.673, 9.378], [5.668, 2.308, 6.98], [2.298, 2.958, 13.081], [1.409, 1.964, 10.643], [7.638, 4.477, 6.496], [7.643, 4.63, 10.464], [6.996, 2.122, 9.821], [7.037, 1.801, 6.24], [3.736, 7.984, 9.275], [9.826, 4.73, 14.894], [10.514, 10.296, 9.937], [4.227, 7.091, 6.868], [0.634, 2.072, 7.048], [2.06, 8.692, 7.35], [7.557, 9.089, 12.487], [2.453, 4.421, 12.436], [4.077, 5.981, 10.939], [4.494, 0.551, 14.248], [10.519, 2.29, 11.41], [7.585, 1.332, 13.532], [10.15, 5.696, 7.48], [7.123, 7.806, 11.675], [1.544, 3.213, 7.786], [5.978, 0.838, 9.627], [6.539, 0.26, 5.863], [0.088, 8.867, 9.182], [5.784, 6.479, 8.845], [7.687, 3.846, 7.994], [4.573, 2.698, 8.105], [5.495, 7.028, 13.756], [4.828, 7.078, 10.005], [0.469, 8.68, 7.6], [9.09, 5.178, 6.355], [5.73, 8.06, 10.885], [5.279, 3.87, 9.02], [3.375, 2.956, 14.286], [10.352, 9.984, 6.824], [2.577, 2.026, 11.793], [10.576, 9.465, 12.874], [9.738, 0.863, 8.955], [0.354, 6.461, 12.626], [5.798, 6.813, 7.238], [8.831, 5.764, 10.406], [4.536, 1.378, 9.061], [9.944, 0.983, 7.354], [3.575, 8.362, 7.686], [6.681, 6.622, 12.738], [6.461, 5.6, 6.409], [0.978, 2.52, 13.946], [6.073, 9.755, 7.079], [5.611, 2.71, 15.471], [9.519, 5.755, 8.973], [6.605, 8.215, 6.927], [3.15, 3.108, 7.445], [6.627, 10.364, 8.495], [1.504, 2.949, 9.373], [10.481, 7.232, 7.083], [5.387, 1.053, 22.285], [0.714, 7.032, 16.94], [1.885, 7.774, 23.675], [1.882, 9.028, 22.092], [6.278, 6.836, 15.217], [7.134, 5.19, 22.574], [7.596, 0.803, 16.509], [1.887, 6.303, 22.287], [7.133, 3.815, 24.045], [8.881, 9.03, 22.092], [10.634, 5.191, 22.575], [5.386, 2.522, 23.676], [8.315, 8.399, 15.284], [1.827, 3.675, 19.943], [10.676, 1.055, 18.633], [10.52, 4.949, 20.43], [8.884, 6.306, 22.285], [8.813, 4.715, 18.451], [3.536, 2.446, 19.976], [1.888, 3.777, 22.095], [8.51, 7.103, 19.558], [7.184, 9.931, 20.175], [3.766, 6.238, 18.811], [1.982, 8.973, 19.927], [7.013, 0.954, 18.533], [3.636, 1.375, 24.102], [3.634, 3.816, 24.053], [1.688, 2.527, 18.169], [8.836, 3.404, 20.016], [10.63, 1.376, 24.102], [3.636, 6.626, 24.103], [8.582, 5.852, 14.989], [8.819, 1.942, 18.582], [7.088, 5.944, 18.721], [1.824, 5.317, 18.752], [7.134, 9.066, 24.05], [8.885, 1.058, 22.276], [5.385, 6.305, 22.283], [3.653, -0.226, 20.424], [10.632, -0.06, 22.576], [5.348, 3.482, 19.955], [7.133, 6.624, 24.102], [10.634, 6.626, 24.101], [5.391, 9.029, 22.09], [5.382, 3.778, 22.094], [3.634, -0.06, 22.575], [1.677, 9.662, 12.99], [10.681, 2.436, 20.203], [1.884, 1.053, 22.292], [5.222, 8.986, 19.972], [5.386, 7.774, 23.674], [3.574, 7.692, 20.3], [3.635, 9.067, 24.044], [8.884, 2.524, 23.671], [3.624, 1.118, 18.437], [7.037, 2.294, 20.223], [8.885, 3.782, 22.089], [7.139, 1.373, 24.099], [8.884, 7.775, 23.676], [10.633, 3.818, 24.046], [7.137, -0.062, 22.574], [3.69, 4.924, 20.443], [10.663, -0.275, 20.425], [10.403, 6.072, 18.671], [9.096, 8.925, 19.929], [7.078, 4.856, 20.457], [1.884, 2.526, 23.679], [5.454, 2.194, 18.302], [3.635, 5.188, 22.579], [10.63, 9.067, 24.047], [10.879, 7.756, 19.706], [7.856, 6.811, 17.087], [5.207, -0.29, 18.37], [5.643, 7.367, 18.895], [5.332, 4.873, 18.438], [3.199, 6.242, 16.698], [4.983, 8.562, 13.639], [9.181, 10.165, 16.03], [9.637, 1.817, 13.057], [3.33, 1.526, 16.407], [2.666, 8.033, 18.108], [6.23, 10.437, 12.897], [10.184, 7.891, 12.974], [9.268, 9.84, 18.151], [1.299, 2.596, 16.08], [7.442, 2.333, 15.156], [9.917, -0.082, 14.037], [3.219, 9.432, 14.094], [1.929, -0.06, 18.519], [2.199, 7.406, 16.738], [7.79, 7.029, 15.594], [9.0, 3.437, 14.319], [10.583, 1.109, 16.54], [2.374, 8.407, 15.608]]}, "run_times": ["melt and quench of 2 cells with the learned potential PET-MAD, 64 runs (166 atoms): 2,189 to 5,757 s each on 4 vCPUs (AMD EPYC, Intel Xeon).", "r²SCAN relaxation, 128 runs (166 atoms): 149 to 872 s each on 16 vCPUs (AMD EPYC, Intel Xeon).", "HSE06 single point, 4 runs (166 atoms): 520 to 951 s each on 16 vCPUs (AMD EPYC, Intel Xeon)."]}